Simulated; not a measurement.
{"formula": "Ba4MgAu", "space_group": "P-1", "property": "Bader charges", "method": {"name": "r²SCAN, with Bader's analysis of the density", "program": "our DFT code", "known_error": "In our tests on over 100 crystals, our DFT code's and VASP's mean charges of an element differed by 0.01 e in the median, and by about 0.3 e at most, in perchlorates, where our DFT code's match a calculation with all the electrons."}, "notes": ["Sites are numbered by element in the order of the structure's list, and are given only where an element's atoms differ by 0.05 e or more.", "A Bader charge is not an oxidation state: in a salt it's usually smaller, and in an alloy it also counts how the atoms share the space.", "Our own script averages the atoms' charges, and gives any maximum of the density on a bond between two like atoms of a non-metal or metalloid to those atoms.", "Electrons between the atoms, as in an electride, count as an atom's unless the density has a maximum there.", "The values leave out spin–orbit coupling."], "caution": "The crystal's structure or ground state is in some doubt; see the notes after the results.", "values": {"mean_charges_e": {"Ba": 0.79, "Mg": -1.53, "Au": -1.63}, "charges_of_unlike_sites_e": {"Ba1": 0.76, "Ba2": 0.76, "Ba3": 0.82, "Ba4": 0.81}, "mean_basin_volumes_Å3": {"Ba": 42.5, "Mg": 65.8, "Au": 43.3}}, "structure": {"cell": {"a": 7.737, "b": 8.46, "c": 9.626, "alpha": 107.17, "beta": 100.66, "gamma": 104.8}, "sites": [["Ba", "2i", 0.015, 0.3791, 0.2545], ["Ba", "2i", 0.1318, 0.8684, 0.2334], ["Ba", "2i", 0.3901, 0.3288, 0.6369], ["Ba", "2i", 0.4201, 0.2141, 0.0196], ["Mg", "2i", 0.3495, 0.8634, 0.6156], ["Au", "2i", 0.2232, 0.5097, 0.0118]], "relaxed_in": "r²SCAN", "starting_structure": "a calculated one from the Alexandria database"}, "ground_state": {"method": "r²SCAN", "program": "our DFT code", "energy_above_hull_meV_per_atom": 46, "magnetic_order": "ferromagnetic", "kind_of_order_is_decided_in_this_method": false}, "notes_on_the_results": {"notes": ["The remaining notes are on the crystal's structure and ground state.", "The crystal's relaxation moved far from the starting structure.", "The crystal's relaxation began in space group C2/c with 12 atoms in the primitive cell, and didn't keep that symmetry.", "The magnetic order is undecided, since a rougher run with opposed spins, which are slight within the atomic spheres, ended near or below parallel spins and wasn't followed up. DFT often gives a metal weak moments that the real one lacks, so this one's may not be real."]}, "run_times": {"this_property": ["Our DFT code, r²SCAN single point with Bader charges (12 atoms, 175 k-points, spin-polarised): 24 min on 32 vCPUs (Intel Xeon)."]}}